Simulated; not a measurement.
{"formula": "ZrFe5", "space_group": "P6/mmm", "property": "optical response and colour of a metal", "method": {"name": "r²SCAN", "program": "dft", "known_error": "In our tests on 21 metals, its reflectance near 633 nm missed the measured one by 4 percentage points in the median, but by 19 to 28 in copper, TiN and AuAl₂, and in an earlier test by 38 in VN."}, "notes": ["The spectrum is that of independent particles, without local fields or spin–orbit coupling. The free electrons' damping isn't calculated, but taken as 0.1 eV. The transitions between bands are smeared by 0.1 eV, and their lifetimes, which would smooth peaks and dips, are left out.", "A reflectance is a flat surface's at normal incidence, and the colour is that of its mirror reflection in daylight. They and ε are means over polarisations. The film is free-standing and has that mean ε, and the sunlight is AM1.5G. The sphere is far smaller than the wavelength, and a value for a range is a mean over photon energy.", "These are the figures of the magnetic order that is given, and can change much with that order. The plasma energy and colour can be far off if the moments are false.", "The lowest plasmon is taken as the first energy at which ε₁ rises through zero with an ε₂ under 2, or under 5 if that zero is sharp. The strongest peak of energy loss can lie far higher. Over 8 eV ε₁ often grazes zero, so the plasmon can be many eV wide, and another zero could have counted. Its energy hasn't been tested against measurement.", "The remaining notes are on the crystal's structure and ground state.", "r²SCAN puts the magnetic metals Cr, Fe and Co too low in energy beside many of their compounds, so one that has been made can seem unstable, most of all where that element is among its competing phases.", "r²SCAN can give a metal moments that are too large, or that the real one lacks, and can choose the wrong order."], "structure": {"cell": {"a": 4.912, "c": 3.983}, "sites": [["Zr", "1a", 0, 0, 0], ["Fe", "2c", "1/3", "2/3", 0], ["Fe", "3g", 0.5, 0, 0.5]], "relaxed_in": "r²SCAN", "starting_structure": "a calculated one from the Alexandria database"}, "values": {"unscreened_plasma_energy_of_free_electrons_eV": 4.47, "least_unscreened_plasma_energy_over_polarisations_eV": 4.21, "polarisation_of_plasmon_and_onset": "along c", "lowest_plasmon_eV": 9.24, "interband_onset_eV": null, "reflectance_percent": {"450 nm": 51, "550 nm": 56, "633 nm": 60, "650 nm": 60}, "permittivity_at_633_nm": {"ε1": -3.5, "ε2": 24}, "interband_ε2": {"0.5 eV": 40, "0.75 eV": 47, "1 eV": 38, "1.25 eV": 33, "1.5 eV": 35, "2 eV": 23, "3 eV": 17, "5 eV": 7.6}, "plasmonic_quality_−ε1/ε2_at_633_nm": 0.15, "colour_CIELAB": {"L*": 80, "a*": 2, "b*": 4, "C*": 5}, "sunlight_absorbed_by_an_opaque_piece_percent": 40, "daylight_through_a_10_nm_film_percent": 22, "width_of_hyperbolic_range_eV": 0.0, "absorption_of_a_small_sphere_in_water_um2_per_um3": {"400 to 700 nm": 14, "700 to 1350 nm": 4.2}, "mean_interband_ε2_from_800_to_2500_nm": 38}, "ground_state": {"method": "r²SCAN", "program": "dft", "energy_above_hull_meV_per_atom": 88, "magnetic_order": "ferrimagnetic"}, "notes_on_the_results": {"notes": ["The free electrons' plasma energy is 4.47 eV (4.2 across c and 5.0 along c). The plasmon is given for light polarised along c, where the crystal conducts best. With the transitions between bands, the lowest plasmon lies at 9.24 eV, where that polarisation's ε₁ rises through zero and ε₂, with the free electrons' part, is 1.6.", "For light polarised along c, the ε₂ of the transitions between bands is already over 1 at 0.3 eV, the lowest energy that is looked at, so no onset is given. A clear window, in which it stays under 1 just above the plasmon, is looked for only where the plasmon lies under 5 eV.", "The absorption of a small sphere of it in water has no strong, clear peak between 0.5 and 5 eV, but rises to 67 μm² per μm³ by 5 eV. The sphere's plasmon needs ε₁ near −3.5 and a small ε₂.", "From 0.63 eV to 1.54 eV, ε₁ is negative for one polarisation and positive for another, and that is the widest of several such stretches. But to count as hyperbolic it has to be larger in size than ε₂ in both, and no such range is 0.05 eV wide. Within that stretch it comes nearest at 0.88 eV, where ε is 7.3 + 43i across c and −28 + 48i along c.", "The remaining notes are on the crystal's structure and ground state.", "The crystal lies 88 meV per atom above another structure of this formula, one built by analogy with a form of ZrNi₅, in space group F-43m."]}, "run_times": {"this_property": ["r²SCAN single point with independent-particle optics (6 atoms, 1,300 k-points, 110 bands, k·p interpolation between the k-points, spin-polarised): 2.3 min on 4 vCPUs (Intel Xeon)."]}}